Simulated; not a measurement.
{"formula": "Na2PbRhF8", "space_group": "P2/m", "property": "effective masses", "method": {"name": "r²SCAN without spin–orbit coupling or phonons, as the bare bands' conductivity masses, averaged over each edge's carriers at 300 K", "program": "The DFT code and BoltzTraP2 26.3.1"}, "notes": ["A carrier's mass is the harmonic mean over directions.", "The distance to the next band is the least at one k-point, among the states within 0.1 eV of the edge.", "A density-of-states mass is that of one band with both spins which would hold as many carriers.", "Spin–orbit coupling on its heavy atoms can change the masses markedly.", "The moments are held in their order, which a real crystal may have lost at 300 K. Another order, even of nearly the same energy, can halve or double a heavy mass.", "Values are capped at 50 mₑ. A heavier mass is only rough, and the interpolation's noise can make it far too light.", "Coordinates of k are in the reciprocal axes of the conventional cell.", "The remaining notes are on the crystal's structure and ground state.", "The magnetic orders were compared without spin–orbit coupling, which is strong on Rh, and can change which is lowest.", "r²SCAN can choose the wrong magnetic order, or give one to a crystal that really has none."], "caution": "Some of these results are doubtful; see the notes after them.", "values": {"electron_mass_mₑ": 28, "electron_masses_by_direction_mₑ": {"at 16° from c": 15, "at 16° from the normal to the bc plane": 25, "along b": "over 50"}, "electron_density_of_states_mass_mₑ": 11, "effective_density_of_conduction_states_at_300_K_per_cm3": 9.6e+20, "conduction_bottom_at": "zone-boundary point k = (0, 0.5, 0)", "distance_to_the_next_conduction_band_of_its_spin_eV": 0.01, "distance_to_the_conduction_bottom_of_the_other_spin_eV": 2.21, "hole_mass_mₑ": 2.8, "hole_masses_by_direction_mₑ": {"along b": 1.1, "at 2° from a": 7.7, "at 2° from the normal to the ab plane": 29}, "hole_density_of_states_mass_mₑ": 2.5, "effective_density_of_valence_states_at_300_K_per_cm3": 9.8e+19, "valence_top_at": "zone-boundary point k = (0.5, 0, −0.5)", "distance_to_the_next_valence_band_of_its_spin_eV": 0.06, "distance_to_the_valence_top_of_the_other_spin_eV": 0.19}, "structure": {"cell": {"a": 5.133, "b": 7.378, "c": 9.451, "beta": 93.28}, "sites": [["Na", "2i", 0, 0.2415, 0], ["Na", "2k", 0, 0.259, 0.5], ["Pb", "2m", 0.4924, 0, 0.2834], ["Rh", "2n", 0.4998, 0.5, 0.7575], ["F", "2m", 0.1272, 0, 0.143], ["F", "2m", 0.2415, 0, 0.4717], ["F", "2n", 0.2079, 0.5, 0.1116], ["F", "2n", 0.211, 0.5, 0.6208], ["F", "4o", 0.3347, 0.3109, 0.3467], ["F", "4o", 0.3375, 0.3071, 0.8573]], "relaxed_in": "r²SCAN", "starting_structure": "a calculated one from the Alexandria database"}, "ground_state": {"method": "r²SCAN", "program": "dft", "energy_above_hull_meV_per_atom": 39, "magnetic_order": "ferromagnetic", "kind_of_order_is_decided_in_this_method": false}, "notes_on_the_results": {"notes": ["Electrons, whose edge lies at the zone-boundary point k = (0, 0.5, 0): 15.0 mₑ at 16° from c, 25.0 at 16° from the normal to the bc plane and 380 along b, with a harmonic mean of 27.5. Their density-of-states mass, that of one band with both spins which would hold as many carriers as all their valleys do, is 11.4 mₑ. At the edge's own wavevector, the next band of its spin lies 0.06 eV higher. Among the states within 0.1 eV of the edge, that vertical distance falls to about 0.01 eV. The other spin's edge lies about 2.21 eV higher.", "The gap of these bands, 0.21 eV, is well under HSE06's, 1.57, so their edges may be other states than the real ones, or have other shapes.", "The remaining notes are on the crystal's structure and ground state.", "The crystal's relaxation began in space group P2/m with 12 atoms in the primitive cell, and didn't keep that symmetry.", "The magnetic order is undecided, since the lowest states are too close to rank with confidence.", "The gap depends on the order: in r²SCAN and on the same k-points, another state, with opposed spins and no net moment, has a gap that is 0.12 eV wider.", "Without a U, the gap in r²SCAN of a compound with moments on an open d shell can be several times too narrow."], "on_the_method": {"known_error": "We have no test on magnets or on bands as narrow as its electrons', whose masses depend strongly on the functional, and whose real carriers often hop as small polarons."}}, "run_times": {"this_property": ["r²SCAN single point with band energies, 5 runs (24 atoms, 120 k-points, spin-polarised): from 31 s (bands at 291 k-points) to 1.8 min (bands at 320 k-points) on 16 vCPUs, summing to 5.7 min.", "BoltzTraP2, band interpolation and Boltzmann transport (24 atoms, 8 bands, 555 irreducible k-points): 7 s on 4 vCPUs (AMD EPYC).", "Together these used 91 vCPU-minutes."]}}